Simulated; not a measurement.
{"formula": "C12H17MnN3", "space_group": "P-1", "property": "Bader charges", "method": {"name": "r²SCAN+rVV10, with Bader's analysis of the density", "program": "our DFT code", "known_error": "In our tests on over 100 crystals, our DFT code's and VASP's mean charges of an element differed by 0.01 e in the median, and by about 0.3 e at most, in perchlorates, where our DFT code's match a calculation with all the electrons."}, "notes": ["Sites are numbered by element in the order of the structure's list, and are given only where an element's atoms differ by 0.05 e or more.", "A Bader charge is not an oxidation state: in a salt it's usually smaller, and in an alloy it also counts how the atoms share the space.", "Our own script averages the atoms' charges, and gives any maximum of the density on a bond between two like atoms of a non-metal or metalloid to those atoms.", "The remaining notes are on the crystal's structure and ground state.", "Without a U, the gap in r²SCAN+rVV10 of a compound with moments on an open d shell can be several times too narrow.", "r²SCAN+rVV10 can choose the wrong magnetic order, or give one to a crystal that really has none."], "structure": {"cell": {"a": 7.93, "b": 8.844, "c": 9.184, "alpha": 78.08, "beta": 67.36, "gamma": 82.25}, "sites": [["N", "2i", 0.0126, 0.3149, 0.2209], ["N", "2i", 0.1633, 0.6208, 0.928], ["N", "2i", 0.2887, 0.7718, 0.6684], ["H", "2i", 0.0516, 0.0607, 0.8732], ["H", "2i", 0.0967, 0.8542, 0.3882], ["H", "2i", 0.1326, 0.138, 0.3464], ["H", "2i", 0.1304, 0.3243, 0.3854], ["H", "2i", 0.1046, 0.315, 0.6469], ["H", "2i", 0.1957, 0.6744, 0.4524], ["H", "2i", 0.1974, 0.9811, 0.5573], ["H", "2i", 0.2618, 0.7801, 0.0142], ["H", "2i", 0.3144, 0.0356, 0.9967], ["H", "2i", 0.3208, 0.5831, 0.0689], ["H", "2i", 0.387, 0.8782, 0.4317], ["H", "2i", 0.4033, 0.4434, 0.6238], ["H", "2i", 0.4382, 0.9188, 0.7175], ["H", "2i", 0.4098, 0.2775, 0.1438], ["H", "2i", 0.4318, 0.2041, 0.4224], ["H", "2i", 0.4701, 0.4283, 0.2116], ["H", "2i", 0.4641, 0.7319, 0.1619], ["Mn", "2i", 0.1388, 0.3754, 0.9663], ["C", "2i", 0.048, 0.247, 0.3648], ["C", "2i", 0.1271, 0.784, 0.4892], ["C", "2i", 0.1488, 0.6963, 0.7869], ["C", "2i", 0.1618, 0.1371, 0.8356], ["C", "2i", 0.1907, 0.2701, 0.715], ["C", "2i", 0.2551, 0.8651, 0.5308], ["C", "2i", 0.2991, 0.124, 0.901], ["C", "2i", 0.3047, 0.669, 0.9701], ["C", "2i", 0.3469, 0.3392, 0.7042], ["C", "2i", 0.414, 0.2493, 0.8201], ["C", "2i", 0.453, 0.8012, 0.6911], ["C", "2i", 0.4836, 0.6847, 0.8262]], "relaxed_in": "r²SCAN+rVV10", "starting_structure": "a measured one from the Crystallography Open Database"}, "values": {"mean_charges_e": {"N": -1.32, "H": 0.02, "Mn": 1.36, "C": 0.19}, "charges_of_unlike_sites_e": {"N1": -1.34, "N2": -1.34, "N3": -1.28, "H1": 0.04, "H2": 0.01, "H3": -0.01, "H4": 0.0, "H5": 0.04, "H6": 0.01, "H7": 0.01, "H8": 0.0, "H9": 0.03, "H10": 0.0, "H11": 0.05, "H12": 0.04, "H13": 0.03, "H14": 0.02, "H15": 0.04, "H16": 0.0, "H17": 0.04, "C1": 0.4, "C2": 0.02, "C3": 1.6, "C4": -0.15, "C5": -0.16, "C6": 0.36, "C7": -0.17, "C8": 0.38, "C9": -0.18, "C10": -0.22, "C11": 0.35, "C12": 0.02}, "mean_basin_volumes_Å3": {"N": 12.7, "H": 7.0, "Mn": 11.9, "C": 9.1}}, "ground_state": {"method": "r²SCAN+rVV10", "program": "our DFT code", "energy_above_hull_meV_per_atom": 163, "magnetic_order": "antiferromagnetic"}, "notes_on_the_results": {"notes": ["The basins leave out 4% of the cell, where the density is under 0.001 electrons per bohr³.", "The remaining notes are on the crystal's structure and ground state.", "Its volume ends 6% smaller than in the measured structure from which it began. The calculation leaves out thermal and zero-point expansion."]}, "run_times": {"this_property": ["Our DFT code, r²SCAN+rVV10 single point with Bader charges (66 atoms, 80 k-points, spin-polarised): 4.5 min on 16 vCPUs (Intel Xeon)."]}}